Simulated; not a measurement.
{"step": "SiFI3* → SiI3* + F*", "face": "ZrSi₂(021)", "about": "Part of a network of reactions for the thermal atomic layer deposition of ZrSi2 on itself. The slab was cut from the crystal at rev-vdW-DF2's lattice (a = 3.698, b = 14.789, c = 3.674 Å), and is 8.9 Å thick, with its lowest 56% of atoms held and Si outermost. In rev-vdW-DF2 it had the lowest surface energy, by only 2.8%, of 36 endings of 9 low-index faces that aren't polar, each in its smallest cell, at chemical potentials midway between those of the film's equilibria with its two neighbouring solids. In rev-vdW-DF2's tests of this slab with Cl, CO and an adatom, a finer k-mesh than the energies' moved an energy of adsorption by up to 0.02 eV (1.3%), a wider cell (where the site was the same) by 0.03 eV (2.3%), and more held layers by 0.10 eV (7.1%), where the percentages are of those energies' mean size. By rev-vdW-DF2's static energies this ending would take up more Si even at the film's Si-poor limit, so a lone fragment here binds to a face that would probably be partly covered.", "method": "Plane-wave PAW DFT in our DFT code. rev-vdW-DF2 made the structures and vibrations, from starts that learned potentials proposed, and r²SCAN+rVV10, optB88-vdW and RPBE are single points on those structures. optB88-vdW is close kin to rev-vdW-DF2, so their agreement shows little, and RPBE has no dispersion, so it binds large fragments too weakly. A star marks what is adsorbed. Each fragment is alone in its cell on a clean face, where a film that grows is crowded and rough. Energies are electronic, with no zero-point energy unless they say so. The slab is Zr18Si36, with its lowest 30 atoms held, in a cell of 0.92 nm² by 27.5 Å, with a dipole correction. Its k-mesh is 2×2 shifted for structures and 3×3 for energies, which are extrapolated from a Gaussian smearing of 0.2 eV. Each energy had a search for lower electronic states. rev-vdW-DF2's also tested for a magnet, and the other methods have spin only where it found one. Wavenumbers are with the slab held still, so by the reduced mass the stretch of a bond to one of its atoms is too low, by up to about half where that atom is much the lighter. Reactants and products are each at their lowest found, and apart, from runs that aren't among those timed here. For a metal complex that any cycle doses, a whole silane, H2, O2, O3 and N2O, that is only among the forms in which it lands from the gas. Free molecules and solids were relaxed in rev-vdW-DF2 too, in cells and meshes of their own, and each method has one cutoff for them and the slab. Atoms count as bonded within 1.22 times the sum of their covalent radii plus 0.1 Å, and hollows of different stacking aren't told apart.", "search": "The learned potential PET-MAD began 36 scans and 80 guesses with the bonds half made, and refined the lowest. Another learned potential climbed from 32 copies of the lowest tops. DFT tried 2 of the lowest paths, and a lower one may exist. Moves between sites and conformers are taken to be faster than the step. One calculator jumped between all these structures, which is the likely cause of any warning on its trajectory's energy.", "known_errors": ["Against 15 barriers of small molecules on Ru, Rh, Ir and NiAl, derived from measurements (three are those of functionals that match molecular beams, one of them RPBE), the mean absolute error was 0.41 eV (46% of the mean size) in rev-vdW-DF2, 0.50 (55%) in r²SCAN+rVV10, 0.35 (39%) in optB88-vdW and 0.16 (18%) in RPBE. On average rev-vdW-DF2 put the 7 from the gas 0.56 eV (77%) too low, the 5 splittings on the surface 0.29 eV (31%) too low and the 3 recombinations 0.28 eV (22%) too high. In rev-vdW-DF2, 29 differences between them of over 0.2 eV (0.87 on average) were 58% off, and 86% had the right sign. So rev-vdW-DF2 missed our pass mark (0.2 eV and 25%, with differences under 50% off and 85% right in sign). RPBE met it. Trends between faces are barely tested. No measured case had a halogen, a precursor or a large ligand, or was on Mo or a silicide.", "A random 162 steps were searched again on PET-MAD alone, about three times as hard and from another seed. In rev-vdW-DF2 its top was over 0.1 eV lower (about 14% of a typical barrier) in 24, and that much higher in 11. Only 10 of the lower ones were converged saddles that lead to the products, and those were at most 0.5 eV lower.", "As a test of the program alone, VASP made r²SCAN+rVV10 single points on the same structures for 1099 steps of smaller fragments without spin. Its barriers differed from our DFT code's by a mean 0.004 eV (0.6% of their mean size), and by at most 0.03."], "outcome": "On the lowest proposed path DFT couldn't converge this step's saddle, so the barrier is only an estimate, which may be too high or too low. The top is no stationary point: DFT relaxed it with its reacting coordinates held where PET-MAD's path was highest, and with springs on any other bond within the adsorbate that was about to part. ", "reaction_energy_eV": {"rev-vdW-DF2": -1.07, "r²SCAN+rVV10": -1.23, "optB88-vdW": -0.98, "RPBE": -0.58, "range": "0.65 eV, 67% of their mean size (0.25 eV without RPBE)", "signs": "agree"}, "in_rev-vdW-DF2": {"apart": {"SiFI3*": "I to 1 Si and 1 Zr", "F*": "F to 1 Si and 1 Zr", "SiI3*": "Si to 1 Si; I to 1 Zr (×2)"}, "at_the_top": {"bonds_to_the_slab_Å": {"I4–Zr(s)": [3.04], "I4–Si(s)": [3.07]}, "own_bonds_Å": {"F1–Si2": 1.61, "Si2–I3": 2.47, "Si2–I4": 2.63, "Si2–I5": 2.49}, "bader_charge_e": -0.19, "bader_charges_e": {"F1": -0.85, "Si2": 1.73, "I3": -0.41, "I4": -0.28, "I5": -0.39}, "work_function_eV": {"clean": 4.95, "with_it": 5.04}, "d_band_centre_of_the_bonded_atoms_when_clean_eV": 1.31, "largest_move_of_a_slab_atom_Å": 0.15, "wavenumbers_cm-1": "5 17 19 28 33 54 68 74 95 128 167 188 352 381 817", "structure_Å": "F1 0.00 0.00 5.00; Si2 -0.65 -0.09 3.53; I3 -2.48 -1.75 3.63; I4 1.29 -0.85 1.92; I5 -1.60 2.16 3.03; Zr(s) 0.63 -0.24 -0.98; Si(s) 2.94 -1.76 -0.50"}}, "notes": ["SiFI3* is taken as it lands from the gas, with no full bond from its Si to the slab. A form with one may be much lower, and may be the one in which it lands on another face.", "Past the top further bonds part, to give SiI* + F* + 2 I*, so the path doesn't end at the equation's products, and any backward rate follows only from detailed balance.", "In RPBE the reactant lies above the free molecule at this structure, so that method's rates here mean little."], "run_times": ["a search for a fragment's poses with the learned potential PET-MAD (59 atoms): 765 s on 16 vCPUs (Intel Xeon).", "a search for a step's saddles with the learned potential PET-MAD (59 atoms): 2,027 s on 16 vCPUs (AMD EPYC).", "rev-vdW-DF2 search for a saddle and its ends in our DFT code, with the learned potential PET-MAD choosing the steps (59 atoms): 2,224 s on 16 vCPUs (AMD EPYC).", "rev-vdW-DF2 relaxation of a slab in our DFT code (54 atoms): 18 s on 16 vCPUs (AMD EPYC).", "rev-vdW-DF2 single point on a slab in our DFT code, with a search for lower electronic states, 3 runs (54 to 59 atoms): 10 to 330 s each on 16 vCPUs (AMD EPYC, Intel Xeon).", "r²SCAN+rVV10 single point on a slab in our DFT code, with a search for lower electronic states, 2 runs (54 to 59 atoms): 91 to 227 s each on 16 vCPUs (Intel Xeon).", "optB88-vdW single point on a slab in our DFT code, with a search for lower electronic states, 2 runs (54 to 59 atoms): 31 to 75 s each on 16 vCPUs (Intel Xeon).", "RPBE single point on a slab in our DFT code, with a search for lower electronic states, 2 runs (54 to 59 atoms): 27 to 42 s each on 16 vCPUs (AMD EPYC, Intel Xeon).", "searches for saddles and their ends with a learned potential, and not DFT (59 atoms): 22 s on one shared H100.", "rev-vdW-DF2 force constants of an adsorbate by finite differences in our DFT code (59 atoms): 441 s on 16 vCPUs (Intel Xeon)."]}